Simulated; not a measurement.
{"formula": "V4Ni2P3", "space_group": "Amm2", "property": "relaxed structure and formation energy", "method": {"name": "r²SCAN", "program": "dft", "known_error": "On magnetic metals in our tests, it missed measured formation enthalpies by 0.08 eV per atom and volumes by 2% on average. Its competing phases and elements may have used any of our builds. Put on one zero, their energies agreed within 0.13 meV per atom in nine of ten, but about one magnetic run in fifty ended in another state."}, "notes": ["A learned potential took the relaxation's first steps, and DFT finished it. No distortion of lower symmetry was looked for, except any that an order of spins or orbitals brings, so the crystal may be unstable against one.", "The hull is built from a list of measured and predicted phases of these elements, in the same method. Most of those were relaxed by a learned potential and then loosely by DFT, which in a few left the potential's cell as it was.", "In our tests the cohesive energies of 22 transition metals missed by 0.4 eV per atom on average, and a compound carries its elements' errors in proportion.", "The states at the Fermi level are averaged over about 0.1 eV.", "A label such as V1 counts that element's sites, in the structure's order.", "The formation energy is relative to bcc V, ferromagnetic fcc Ni and black P (measured enthalpies usually start from red P or else from white P, which lies higher).", "Our list of phases has no other structure of this formula, so none was compared.", "r²SCAN can give a metal moments that are too large, or that the real one lacks, and can choose the wrong order."], "values": {"formation_energy_eV_per_atom": -0.835, "energy_above_hull_meV_per_atom": 12, "cohesive_energy_eV_per_atom": 5.07, "band_gap_eV": 0.0, "states_at_fermi_level_per_eV_per_atom": 0.45, "unenhanced_sommerfeld_coefficient_mJ_per_K2_per_mol_of_atoms": 1.06, "density_g_per_cm3": 6.39, "volume_Å3_per_atom": 11.95, "magnetic_order": "antiferromagnetic", "kind_of_order_is_decided_in_this_method": true, "net_moment_μB_per_formula_unit": 0.0, "dimensions_of_bonding": 3, "is_polar": true, "nearest_neighbours_Å": {"Ni–P": 2.24, "V–P": 2.35}, "neighbours": {"V1": "5 P (1 at 2.40 and 4 at 2.49 Å), 6 V (2 at 2.63, 2 at 3.09 and 2 at 3.25 Å) and 4 Ni at 2.81 Å", "V2": "4 P (2 at 2.35 and 2 at 2.38 Å), 6 V (2 at 2.63 and 4 at 2.70 Å) and 2 Ni at 2.64 Å [VP₄ tetrahedron, angles 92 to 117°]", "V3": "5 P (3 at 2.49 and 2 at 2.52 Å), 4 Ni (2 at 2.67 and 2 at 2.71 Å) and 6 V (2 at 2.70 and 4 at 3.09 to 3.25 Å)", "Ni": "4 P (1 at 2.24, 1 at 2.26 and 2 at 2.27 Å), 7 V at 2.64 to 2.81 Å and 1 Ni at 2.74 Å [NiP₄ tetrahedron, angles 97 to 118°]", "P1": "4 Ni at 2.27 Å and 5 V (2 at 2.35, 1 at 2.40 and 2 at 2.49 Å)", "P2": "2 Ni at 2.24 and 2.26 Å and 7 V (1 at 2.38, 4 at 2.49 and 2 at 2.52 Å)"}, "lowest_mixture_of_other_formulas": [{"formula": "V5Ni4P4", "space_group": "I4/m", "share_of_atoms": 0.413, "formation_energy_eV_per_atom": -0.809, "structure_is_by_analogy": true}, {"formula": "V12P7", "space_group": "P-6", "share_of_atoms": 0.302, "formation_energy_eV_per_atom": -0.916, "structure_is_from": "the Materials Project"}, {"formula": "VNiP", "space_group": "Pnma", "share_of_atoms": 0.286, "formation_energy_eV_per_atom": -0.829, "structure_is_from": "the Materials Project"}], "energy_above_that_mixture_meV_per_atom": 12}, "structure": {"cell": {"a": 3.389, "b": 10.503, "c": 6.044}, "sites": [["V", "2a", 0, 0, 0], ["V", "2b", 0.5, 0, 0.3338], ["V", "4d", 0, 0.1984, 0.377], ["Ni", "4e", 0.5, 0.1305, 0.7073], ["P", "2a", 0, 0, 0.6036], ["P", "4e", 0.5, 0.1693, 0.0724]], "relaxed_in": "r²SCAN", "before_relaxation": {"source": "a calculated one, made by putting other elements into a structure from the Materials Project or the Crystallography Open Database and relaxing it with the learned potential PET-OMat", "space_group": "Amm2", "cell": {"a": 3.363, "b": 10.551, "c": 6.094}, "sites": [["V", "2a", 0, 0, 0], ["V", "2b", 0.5, 0, 0.3341], ["V", "4d", 0, 0.2001, 0.3801], ["Ni", "4e", 0.5, 0.1291, 0.7094], ["P", "2a", 0, 0, 0.6029], ["P", "4e", 0.5, 0.1697, 0.0766]]}}, "notes_on_the_results": {"notes": ["Through their 5 P, V1 and V3 each share edges with 8 V and 4 Ni, and corners with 12 V (V–P–V 113 to 141°) and 4 Ni. Through its 4 P, V2 shares edges with 6 V and 2 Ni, and corners with 8 V (V–P–V 92 to 137°) and 8 Ni. Through its 4 P, Ni shares edges with 7 V and 1 Ni, and corners with 10 V and 6 Ni (Ni–P–Ni 97 to 148°)."]}, "run_times": {"relaxation_and_ground_state": ["The learned potential PET-OMat, first guess at the structure, which DFT may not use (9 atoms): 11 s on 4 vCPUs (AMD EPYC).", "r²SCAN single point, 9 runs (9 atoms): from 11 s (288 k-points, light settings) to 38 s (288 k-points, spin-polarised, light settings) on 4 vCPUs (AMD EPYC), summing to 3.6 min.", "r²SCAN single point, 10 runs (spin-polarised): from 13 s (18 atoms, 144 k-points, light settings) to 36 s (18 atoms, 432 k-points) on 16 vCPUs (AMD EPYC), summing to 3.6 min.", "r²SCAN relaxation, 5 runs: from 12 s (9 atoms, 360 k-points, 7 steps) to 54 s (9 atoms, 960 k-points, spin-polarised, 5 steps) on 16 vCPUs (AMD EPYC), summing to 3.0 min.", "r²SCAN single point with band energies (18 atoms, 432 k-points, bands at 181 k-points, spin-polarised): 66 s on 16 vCPUs (AMD EPYC).", "Together these used 2.3 vCPU-hours."]}}